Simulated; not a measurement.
{"formula": "Co2NiRh", "space_group": "Pmma", "property": "optical response and colour of a metal", "method": {"name": "r²SCAN", "program": "dft", "known_error": "In our tests on 21 metals, its reflectance near 633 nm missed the measured one by 4 percentage points in the median, but by 19 to 28 in copper, TiN and AuAl₂, and in an earlier test by 38 in VN."}, "notes": ["The spectrum is that of independent particles, without local fields or spin–orbit coupling. The free electrons' damping isn't calculated, but taken as 0.1 eV. The transitions between bands are smeared by 0.1 eV, and their lifetimes, which would smooth peaks and dips, are left out.", "A reflectance is a flat surface's at normal incidence, and the colour is that of its mirror reflection in daylight. They and ε are means over polarisations. The film is free-standing and has that mean ε, and the sunlight is AM1.5G. The sphere is far smaller than the wavelength, and a value for a range is a mean over photon energy.", "These are the figures of the magnetic order that is given, and can change much with that order. The plasma energy and colour can be far off if the moments are false.", "The lowest plasmon is taken as the first energy at which ε₁ rises through zero with an ε₂ under 2, or under 5 if that zero is sharp.", "The remaining notes are on the crystal's structure and ground state.", "r²SCAN puts the magnetic metals Cr, Fe and Co too low in energy beside many of their compounds, so one that has been made can seem unstable, most of all where that element is among its competing phases.", "r²SCAN can give a metal moments that are too large, or that the real one lacks, and can choose the wrong order."], "caution": "The crystal's structure or ground state is in some doubt; see the notes after the results.", "structure": {"cell": {"a": 3.623, "b": 3.598, "c": 7.15}, "sites": [["Co", "2e", 0.25, 0, 0.1183], ["Co", "2f", 0.25, 0.5, 0.8827], ["Ni", "2e", 0.25, 0, 0.6311], ["Rh", "2f", 0.25, 0.5, 0.3645]], "relaxed_in": "r²SCAN", "starting_structure": "a calculated one from the Alexandria database"}, "values": {"unscreened_plasma_energy_of_free_electrons_eV": 6.0, "least_unscreened_plasma_energy_over_polarisations_eV": 5.77, "polarisation_of_plasmon_and_onset": "none, as they are those of the mean ε", "lowest_plasmon_eV": null, "interband_onset_eV": null, "reflectance_percent": {"450 nm": 66, "550 nm": 66, "633 nm": 68, "650 nm": 68}, "permittivity_at_633_nm": {"ε1": -13, "ε2": 26}, "interband_ε2": {"0.5 eV": 88, "0.75 eV": 58, "1 eV": 47, "1.25 eV": 39, "1.5 eV": 33, "2 eV": 25, "3 eV": 15, "5 eV": 4.9}, "plasmonic_quality_−ε1/ε2_at_633_nm": 0.47, "colour_CIELAB": {"L*": 85, "a*": 1, "b*": 0, "C*": 1}, "sunlight_absorbed_by_an_opaque_piece_percent": 28, "daylight_through_a_10_nm_film_percent": 16, "width_of_hyperbolic_range_eV": 0.0, "absorption_of_a_small_sphere_in_water_um2_per_um3": {"400 to 700 nm": 11, "700 to 1350 nm": 3.3}, "mean_interband_ε2_from_800_to_2500_nm": 49}, "ground_state": {"method": "r²SCAN", "program": "dft", "energy_above_hull_meV_per_atom": 41, "magnetic_order": "ferromagnetic"}, "notes_on_the_results": {"notes": ["The free electrons' plasma energy is 6.00 eV (6.2 along a, 6.0 along b and 5.8 along c). The mean ε₁ first rises through zero at 9.52 eV, but with an ε₂ of 2.4 that is too damped to count as a plasmon. With such a loss a zero counts only if its width is under a fifth of its energy, and this one's width is 6.16 eV. The mean ε has no plasmon up to 24 eV.", "The mean ε₂ of the transitions between bands is already over 1 at 0.3 eV, the lowest energy that is looked at, so no onset is given.", "The absorption of a small sphere of it in water has no strong, clear peak between 0.5 and 5 eV, but rises to 107 μm² per μm³ by 5 eV. The sphere's plasmon needs ε₁ near −3.5 and a small ε₂.", "The remaining notes are on the crystal's structure and ground state.", "The ground state leaves out spin–orbit coupling, which is strong on Rh, and can change or remove the moments, and with them the order and any gap."]}, "run_times": {"this_property": ["r²SCAN single point with independent-particle optics (8 atoms, 900 k-points, 450-point k-mesh for the optics, 147 bands, k·p interpolation between the k-points, spin-polarised): 2.1 min on 16 vCPUs (Intel Xeon)."]}}